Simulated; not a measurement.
{"formula": "LaInO3", "space_group": "Pnma", "property": "thermal expansion", "method": {"name": "the quasi-harmonic approximation to first order (Grüneisen's relation), by finite displacements in r²SCAN", "program": "The DFT code for the forces and stresses, with our own scripts for the phonons and their sums", "known_error": "In our test of r²SCAN on 31 insulators without moments, mostly simple and all bonded in three dimensions, the mean coefficient near 300 K was typically 9% from the measured one, and nine in ten were within 20%, while the seven whose axes were compared, all uniaxial, were typically 1 × 10⁻⁶/K off along an axis and 4 at worst, which a crystal that expands more may exceed."}, "notes": ["The phonons are frozen waves at 4 special wavevectors, in supercells of up to 40 atoms, with the crystal pulled and pushed by up to 0.8%.", "The modes and the stiffness are kept as at 0 K, so above 300 K a real crystal's coefficient usually rises further than these do.", "The full quasi-harmonic approximation, which lets the crystal soften as it swells and here, as a simplification, takes each frequency as a straight line in the strain, tends to overshoot in insulators.", "The listed modes are at the volume of 0 K, and their Grüneisen parameters are for pressure from all sides. A single mode's is less sure than a group's, above all at a low frequency.", "Left out are defects, melting and other changes of phase, and any anharmonicity beyond the modes' shift with strain.", "A mean coefficient is over the directions, and at one temperature unless a range is named. The bulk moduli are Reuss's bound. Those at 0 and 300 K are the static lattice's at those temperatures' volumes, so they have only the softening that comes from swelling. The modes are grouped by frequency, and their Grüneisen parameters are weighted by heat capacity. Those, the thermal pressures and any compliances are at the volume of 0 K with zero-point motion, and the mean coefficient is the thermal pressure over three times the modulus there.", "Wavevectors q are in the reciprocal axes of the conventional cell.", "The remaining notes are on the crystal's structure and ground state.", "The gap in r²SCAN is typically 20 to 30% too narrow, by our tests."], "caution": "The crystal's structure or ground state is in some doubt; see the notes after the results.", "values": {"mean_linear_expansion_at_300_K_1e-6_per_K": 7.8, "expansion_by_axis_at_300_K_1e-6_per_K": {"a": 3.1, "b": 8.6, "c": 11.6}, "thermal_pressure_by_axis_at_300_K_MPa_per_K": {"a": 3.2, "b": 3.5, "c": 4.2}, "compliances_at_0_K_per_TPa": {"S11": 6.43, "S22": 7.1, "S33": 6.28, "S12": -2.31, "S13": -2.23, "S23": -2.13}, "mean_linear_expansion_by_temperature_1e-6_per_K": {"100 K": 3.7, "200 K": 6.4, "300 K": 7.8, "400 K": 8.4, "500 K": 8.7, "700 K": 9.1, "1000 K": 9.2, "1300 K": 9.3}, "mean_linear_expansion_from_300_to_1000_K_1e-6_per_K": 8.9, "fully_quasi_harmonic_expansion_at_300_K_1e-6_per_K": 8.1, "mean_gruneisen_parameter_at_300_K": 1.47, "mean_frequency_by_third_of_the_modes_cm-1": {"lowest": 116, "middle": 254, "highest": 473}, "gruneisen_parameter_by_third_of_the_modes": {"lowest": 1.5, "middle": 1.2, "highest": 1.8}, "part_of_mean_expansion_by_third_of_the_modes_1e-6_per_K": {"lowest": 3.1, "middle": 2.3, "highest": 2.4}, "thermal_pressure_at_300_K_MPa_per_K": 3.6, "zero_point_swelling_percent_of_volume": 0.6, "volume_at_300_K_Å3_per_atom": 14.22, "density_at_300_K_g_per_cm3": 7.05, "static_bulk_modulus_GPa": 158, "bulk_modulus_at_0_K_GPa": 155, "bulk_modulus_at_300_K_GPa": 152, "heat_capacity_at_constant_pressure_at_300_K_J_per_K_mol_atoms": 21.1, "specific_heat_at_300_K_J_per_g_K": 0.35, "calculated_wavevectors": [{"at": "q = (0, 1/2, 0)", "percent_of_zone": 25.0, "modes_as_cm-1_and_gruneisen_parameter": [[56, 0.8], [56, 0.8], [62, 1.0], [62, 1.0], [84, 3.1], [84, 3.1], [100, 2.3], [100, 2.3], [110, 1.9], [110, 1.9], [125, 1.6], [125, 1.6], [128, 2.0], [128, 2.0], [133, 1.4], [133, 1.4], [167, 1.4], [167, 1.4], [175, 1.54], [175, 1.54], [183, 1.27], [183, 1.27], [190, 0.7], [190, 0.7], [228, 1.45], [228, 1.45], [229, 1.28], [229, 1.28], [241, 1.22], [241, 1.22], [251, 0.88], [251, 0.88], [259, 0.95], [259, 0.95], [296, 1.04], [296, 1.04], [335, 1.73], [335, 1.73], [338, 1.34], [338, 1.34], [367, 1.46], [367, 1.46], [383, 1.11], [383, 1.11], [401, 2.56], [401, 2.56], [434, 2.73], [434, 2.73], [465, 1.18], [465, 1.18], [469, 1.2], [469, 1.2], [502, 2.02], [502, 2.02], [527, 1.83], [527, 1.83], [567, 1.92], [567, 1.92], [603, 1.67], [603, 1.67]]}, {"at": "q = (1/2, 1/2, 0)", "percent_of_zone": 25.0, "modes_as_cm-1_and_gruneisen_parameter": [[66, 2.0], [66, 2.0], [66, 2.0], [66, 2.0], [84, 1.5], [84, 1.5], [84, 1.5], [84, 1.5], [110, 1.1], [110, 1.1], [110, 1.1], [110, 1.1], [159, 1.7], [159, 1.7], [159, 1.7], [159, 1.7], [171, 1.76], [171, 1.76], [171, 1.76], [171, 1.76], [182, 1.4], [182, 1.4], [182, 1.4], [182, 1.4], [205, 0.8], [205, 0.8], [205, 0.8], [205, 0.8], [246, 0.94], [246, 0.94], [246, 0.94], [246, 0.94], [295, 1.19], [295, 1.19], [295, 1.19], [295, 1.19], [345, 1.48], [345, 1.48], [345, 1.48], [345, 1.48], [355, 1.47], [355, 1.47], [355, 1.47], [355, 1.47], [452, 2.13], [452, 2.13], [452, 2.13], [452, 2.13], [474, 1.71], [474, 1.71], [474, 1.71], [474, 1.71], [480, 1.72], [480, 1.72], [480, 1.72], [480, 1.72], [598, 1.7], [598, 1.7], [598, 1.7], [598, 1.7]]}, {"at": "q = (0, 1/2, 1/2)", "percent_of_zone": 25.0, "modes_as_cm-1_and_gruneisen_parameter": [[75, 2.2], [75, 2.2], [79, 0.7], [79, 0.7], [86, 0.3], [86, 0.3], [88, 2.1], [88, 2.1], [98, 1.8], [98, 1.8], [106, 1.3], [106, 1.3], [148, 2.1], [148, 2.1], [150, 2.0], [150, 2.0], [168, 1.6], [168, 1.6], [174, 1.32], [174, 1.32], [180, 1.53], [180, 1.53], [180, 1.55], [180, 1.55], [200, 0.88], [200, 0.88], [228, 0.86], [228, 0.86], [230, 1.07], [230, 1.07], [240, 0.68], [240, 0.68], [281, 1.09], [281, 1.09], [311, 0.85], [311, 0.85], [322, 2.12], [322, 2.12], [333, 1.49], [333, 1.49], [356, 1.6], [356, 1.6], [358, 1.5], [358, 1.5], [440, 2.43], [440, 2.43], [459, 1.88], [459, 1.88], [462, 2.27], [462, 2.27], [464, 2.31], [464, 2.31], [487, 1.23], [487, 1.23], [505, 1.28], [505, 1.28], [598, 1.66], [598, 1.66], [600, 1.68], [600, 1.68]]}, {"at": "q = (1/2, 1/2, 1/2)", "percent_of_zone": 25.0, "modes_as_cm-1_and_gruneisen_parameter": [[77, 1.0], [77, 1.0], [77, 1.0], [77, 1.0], [84, 1.8], [84, 1.8], [84, 1.8], [84, 1.8], [109, 0.7], [109, 0.7], [109, 0.7], [109, 0.7], [132, 0.7], [132, 0.7], [132, 0.7], [132, 0.7], [173, 1.62], [173, 1.62], [173, 1.62], [173, 1.62], [183, 1.37], [183, 1.37], [183, 1.37], [183, 1.37], [212, 1.37], [212, 1.37], [212, 1.37], [212, 1.37], [267, 1.09], [267, 1.09], [267, 1.09], [267, 1.09], [277, 1.03], [277, 1.03], [277, 1.03], [277, 1.03], [332, 1.79], [332, 1.79], [332, 1.79], [332, 1.79], [358, 1.56], [358, 1.56], [358, 1.56], [358, 1.56], [444, 2.48], [444, 2.48], [444, 2.48], [444, 2.48], [475, 1.04], [475, 1.04], [475, 1.04], [475, 1.04], [509, 1.94], [509, 1.94], [509, 1.94], [509, 1.94], [587, 1.69], [587, 1.69], [587, 1.69], [587, 1.69]]}]}, "measured": ["Measured: linear thermal expansion coefficient 8.4 10⁻⁶/K (polycrystal, 300 to 1100 K, quartz dilatometer).", "Measured: volume 13.97 Å³/atom (295 K, diffraction)."], "structure": {"cell": {"a": 5.95, "b": 8.251, "c": 5.735}, "sites": [["La", "4c", 0.0533, 0.25, 0.4845], ["In", "4a", 0, 0, 0], ["O", "4c", 0.4552, 0.25, 0.6129], ["O", "8d", 0.1983, 0.5597, 0.696]], "relaxed_in": "r²SCAN", "starting_structure": "a measured one from the Crystallography Open Database"}, "ground_state": {"method": "r²SCAN", "program": "dft", "energy_above_hull_meV_per_atom": 0, "magnetic_order": "none"}, "notes_on_the_results": {"notes": ["As a check, a set that samples the zone more coarsely (2 special wavevectors, in supercells of up to 40 atoms) gives a mean coefficient of 7.5 × 10⁻⁶/K and a mean Grüneisen parameter of 1.43. Along an axis the two sets' coefficients differ by up to 1.6 × 10⁻⁶/K. Both sets were chosen by the learned potentials PET-MAD and PET-OMat, which give 7.1 and 6.8 × 10⁻⁶/K for the mean coefficient, on structures that the potentials relaxed and DFT didn't.", "In the coarser set of wavevectors, the Grüneisen parameters of the groups of modes differ by up to 0.16, and their mean frequencies by up to 1%.", "No mode at these wavevectors has a negative Grüneisen parameter.", "In DFT the crystal has no imaginary mode at the wavevectors that were calculated for these numbers, near the volume that zero-point motion gives it. It is stable throughout the zone in the learned potentials PET-MAD and PET-OMat, on structures that the potentials relaxed and DFT didn't.", "A separate calculation of its harmonic spectrum, by frozen waves, found no imaginary mode at its own wavevectors.", "The remaining notes are on the crystal's structure and ground state.", "Only estimates put some other structures of this formula higher, so one may still be lower. They rest partly on a stored DFT result in the DFT code's r²SCAN, and partly on structures that a learned potential relaxed, and DFT didn't."]}, "run_times": {"this_property": ["The learned potential PET-MAD, relaxation, and quasi-harmonic phonons in supercells (20-atom unit cell): 4.6 min on 4 vCPUs (Intel Xeon).", "The learned potential PET-OMat, relaxation, and quasi-harmonic phonons in supercells (20-atom unit cell): 3.0 min on 4 vCPUs (Intel Xeon).", "r²SCAN single point, 30 runs (20 atoms, 90 k-points): 17 to 29 s each on 4 vCPUs (AMD EPYC), summing to 12 min.", "r²SCAN single point, 192 runs (40 atoms): from 20 s (32 k-points) to 74 s (36 k-points) on 16 vCPUs, summing to 92 min.", "Together these used 26 vCPU-hours."]}}